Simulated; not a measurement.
{"formula": "LaPdSbH", "space_group": "P3m1", "property": "relaxed structure and formation energy", "method": {"name": "r²SCAN", "program": "dft", "known_error": "On compounds other than oxides and halides in our tests, it missed measured formation enthalpies by 0.06 eV per atom and volumes by 1.6% on average. Its competing phases and elements may have used any of our builds. Put on one zero, their energies agreed within 0.13 meV per atom in nine of ten, but about one magnetic run in fifty ended in another state."}, "notes": ["A learned potential took the relaxation's first steps, and DFT finished it. No distortion of lower symmetry was looked for, except any that an order of spins or orbitals brings, so the crystal may be unstable against one.", "The values with spin–orbit coupling rest on a further run, with no atom moved. All the others leave it out.", "The hull is built from a list of measured and predicted phases of these elements, in the same method. Most of those were relaxed by a learned potential and then loosely by DFT, which in a few left the potential's cell as it was.", "In our tests the cohesive energies of 22 transition metals missed by 0.4 eV per atom on average, and a compound carries its elements' errors in proportion.", "The states at the Fermi level are averaged over about 0.1 eV.", "The formation energy leaves out zero-point energy, which matters with so much hydrogen.", "Our list of phases has no other structure of this formula, so none was compared."], "values": {"formation_energy_eV_per_atom": -0.993, "energy_above_hull_meV_per_atom": 0, "cohesive_energy_eV_per_atom": 4.22, "band_gap_eV": 0.0, "states_at_fermi_level_per_eV_per_atom": 0.21, "unenhanced_sommerfeld_coefficient_mJ_per_K2_per_mol_of_atoms": 0.49, "density_g_per_cm3": 7.83, "volume_Å3_per_atom": 19.51, "magnetic_order": "none", "formation_energy_with_spin_orbit_eV_per_atom": -0.992, "band_gap_with_spin_orbit_eV": 0.0, "states_at_fermi_level_with_spin_orbit_per_eV_per_atom": 0.21, "dimensions_of_bonding": 3, "is_polar": true, "nearest_neighbours_Å": {"Pd–H": 1.74, "La–H": 2.66, "Pd–Sb": 2.67}, "neighbours": {"La": "3 H at 2.66 Å, 6 Pd (3 at 3.26 and 3 at 3.56 Å) and 6 Sb (3 at 3.35 and 3 at 3.46 Å)", "Pd": "1 H at 1.74 Å, 3 Sb at 2.67 Å and 6 La (3 at 3.26 and 3 at 3.56 Å)", "Sb": "3 Pd at 2.67 Å and 6 La (3 at 3.35 and 3 at 3.46 Å)", "H": "1 Pd at 1.74 Å and 3 La at 2.66 Å"}, "lowest_mixture_of_other_formulas": [{"formula": "LaPdSb", "space_group": "P6_3/mmc", "share_of_atoms": 0.75, "formation_energy_eV_per_atom": -1.268, "structure_is_from": "the Materials Project"}, {"formula": "H2", "share_of_atoms": 0.25}], "energy_above_that_mixture_meV_per_atom": -42}, "structure": {"cell": {"a": 4.591, "c": 4.275}, "sites": [["La", "1a", 0, 0, 0], ["Pd", "1b", "1/3", "2/3", 0.4457], ["Sb", "1c", "2/3", "1/3", 0.5209], ["H", "1b", "1/3", "2/3", 0.0391]], "relaxed_in": "r²SCAN", "before_relaxation": {"source": "a calculated one from the Alexandria database", "space_group": "P3m1", "cell": {"a": 4.62, "c": 4.206}, "sites": [["La", "1a", 0, 0, 0], ["Pd", "1b", "1/3", "2/3", 0.448], ["Sb", "1c", "2/3", "1/3", 0.5213], ["H", "1b", "1/3", "2/3", 0.0267]]}}, "notes_on_the_results": {"notes": ["Through its 3 H, La shares corners with 6 La (La–H–La 120°). That count leaves out Pd and Sb.", "The formation energy is relative to double hcp La, fcc Pd (ferromagnetic in r²SCAN, unlike the real metal; the moments lower that metal by about 10 meV per Pd atom), rhombohedral Sb and H₂ molecules.", "The relaxed crystal is itself among the listed phases, one from Alexandria.", "No lower state came from starting with parallel spins."]}, "run_times": {"relaxation_and_ground_state": ["The learned potential PET-MAD, first guess at the structure, which DFT may not use (4 atoms): 10 s on 4 vCPUs (AMD EPYC).", "r²SCAN single point, 4 runs (4 atoms): from 9 s (150 k-points, spin-polarised) to 13 s (486 k-points, spin-polarised, light settings) on 4 vCPUs (Intel Xeon), summing to 44 s.", "r²SCAN relaxation (4 atoms, 576 k-points, 7 steps): 24 s on 4 vCPUs (Intel Xeon).", "r²SCAN relaxation (4 atoms, 3,600 k-points, 6 steps): 22 s on 16 vCPUs (Intel Xeon).", "r²SCAN single point with band energies (4 atoms, 675 k-points, bands at 327 k-points): 29 s on 4 vCPUs (Intel Xeon).", "r²SCAN single point with density of states (4 atoms, 2,250 k-points): 33 s on 4 vCPUs (Intel Xeon).", "r²SCAN+SOC single point with density of states (4 atoms, 2,250 k-points): 18 s on 16 vCPUs (Intel Xeon).", "Together these used 20 vCPU-minutes."]}}